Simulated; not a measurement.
{"formula": "ZrMoO4", "space_group": "C2/m", "property": "relaxed structure and formation energy", "method": {"name": "r²SCAN+U (U = 2.7 eV on Mo)", "program": "our DFT code", "known_error": "On oxides and halides with a U in our tests, it missed measured formation enthalpies by 0.03 eV per atom and volumes by 1% on average. Its competing phases and elements may have used any of our builds. Put on one zero, their energies agreed within 0.13 meV per atom in nine of ten, but about one magnetic run in fifty ended in another state."}, "notes": ["A learned potential took the relaxation's first steps, and DFT finished it. No distortion of lower symmetry was looked for, except any that an order of spins or orbitals brings, so the crystal may be unstable against one.", "The hull is built from a list of measured and predicted phases of these elements, in the same method. Most of those were relaxed by a learned potential and then loosely by DFT, which in a few left the potential's cell as it was.", "The energies of the metals with a U, and of O₂, F₂ and Cl₂, each have a shift that is fitted to measured formation enthalpies.", "A label such as O1 counts that element's sites, in the structure's order.", "The formation energy is relative to ω-Zr (not its usual form), Mo's fitted energy and O₂'s fitted energy.", "Our list of phases has no other structure of this formula, so none was compared.", "In r²SCAN+U, our DFT code puts Mo₂O₃, of which our lists have no measured sample, 0.2 eV per Mo below a mixture of Mo and MoO₂, with the metal at its fitted energy. VASP, whose U acts on other orbitals, puts it 0.1 eV above. So the energy of a reaction in which trivalent Mo changes its valence is unsure by a few tenths of an eV per Mo, which can bear on the energy above the hull.", "Its gap is called direct or indirect in the zone of the magnetic cell, which is twice as large as the crystal's primitive cell and folds its bands.", "The gap in r²SCAN+U may be too narrow, but a U on Mo or W can also open a gap in a crystal that is really a metal.", "r²SCAN+U can choose the wrong magnetic order, or give one to a crystal that really has none.", "With a U, an order of the d orbitals can distort a crystal far more than it really does."], "caution": "Some of these results are doubtful; see the notes after them.", "values": {"formation_energy_eV_per_atom": -2.879, "energy_above_hull_meV_per_atom": 67, "band_gap_eV": 1.5, "gap_is_direct": false, "least_direct_gap_eV": 1.52, "density_g_per_cm3": 5.66, "volume_Å3_per_atom": 12.27, "magnetic_order": "antiferromagnetic", "kind_of_order_is_decided_in_this_method": true, "net_moment_μB_per_formula_unit": 0.0, "dimensions_of_bonding": 3, "is_polar": false, "nearest_neighbours_Å": {"Mo–O": 2.01, "Zr–O": 2.1}, "neighbours": {"Zr": "6 O (4 at 2.10 and 2 at 2.11 Å) [ZrO₆ octahedron, angles 79 to 101°]", "Mo": "6 O (2 at 2.01, 2 at 2.03 and 2 at 2.12 Å) [MoO₆ octahedron, angles 77 to 103°]", "O1": "1 Mo at 2.03 Å and 2 Zr at 2.10 Å", "O2": "2 Mo at 2.01 and 2.12 Å and 1 Zr at 2.11 Å"}, "shortest_distances_of_other_pairs_Å": {"Zr–Zr": 3.24, "Mo–Mo": 3.24, "Zr–Mo": 3.72}, "lowest_mixture_of_other_formulas": [{"formula": "MoO2", "space_group": "P4_2/mnm", "share_of_atoms": 0.5, "formation_energy_eV_per_atom": -2.052, "structure_is_from": "the Materials Project"}, {"formula": "ZrO2", "space_group": "P2_1/c", "share_of_atoms": 0.5, "formation_energy_eV_per_atom": -3.841, "structure_is_from": "the Materials Project"}], "energy_above_that_mixture_meV_per_atom": 67}, "structure": {"cell": {"a": 6.772, "b": 6.723, "c": 3.236, "beta": 91.34}, "sites": [["Zr", "2a", 0, 0, 0], ["Mo", "2d", 0, 0.5, 0.5], ["O", "4h", 0, 0.1984, 0.5], ["O", "4i", 0.3116, 0, 0.0122]], "relaxed_in": "r²SCAN+U (U = 2.7 eV on Mo)", "before_relaxation": {"source": "a calculated one from the Alexandria database", "space_group": "Cmmm", "cell": {"a": 6.814, "b": 6.891, "c": 3.27}, "sites": [["Zr", "2a", 0, 0, 0], ["Mo", "2c", 0.5, 0, 0.5], ["O", "4h", 0.2, 0, 0.5], ["O", "4i", 0, 0.3071, 0]]}}, "notes_on_the_results": {"notes": ["The crystal's relaxation began in space group Cmmm with 6 atoms in the primitive cell, and didn't keep that symmetry.", "Through its 6 O, Zr shares edges with 2 Zr, and corners with 8 Mo. Through its 6 O, Mo shares edges with 2 Mo, and corners with 8 Zr.", "Occupations of the d shells' natural orbitals, out of 1 for each spin, with U = 2.7 eV on Mo: Mo, majority 0.98, 0.97, 0.38, 0.33, 0.30 and minority 0.33, 0.30, 0.20, 0.14, 0.12.", "The electrons with a U may settle in several states, and this is the lowest that a search found in this cell. The orbitals with a U have less symmetry than the starting structure, and the atoms were free to follow.", "A U works against bonds between atoms of Mo or W, and favours moments in their place. In our tests the U stretched the Mo–Mo pairs of four halides 0.6 to 0.7 Å beyond their measured lengths, which r²SCAN alone missed by 0.2 to 0.3. It stretched two other crystals' by 0.2, and left several as they were. In this crystal, atoms of Mo or W have moments, and their polyhedra share edges or faces. Not all such neighbours really bond. But if these do, their moments, their couplings and the gap may be false, and a form with shorter bonds may be more stable. An oxide may also seem much more stable than it is: of 36 with such moments, the U lowered the energy above the hull in 28, and by over 100 meV per atom in 11."]}, "run_times": {"relaxation_and_ground_state": ["The learned potential PET-MAD, first guess at the structure, which DFT may not use (6 atoms): 13 s on 4 vCPUs (AMD EPYC).", "Our DFT code, r²SCAN+U single point, 18 runs: from 8 s (6 atoms, 128 k-points, light settings) to 28 s (24 atoms, 32 k-points, spin-polarised, light settings) on 4 vCPUs (AMD EPYC), summing to 4.3 min.", "Our DFT code, r²SCAN+U single point (24 atoms, 32 k-points, spin-polarised, light settings): 12 s on 16 vCPUs (AMD EPYC).", "Our DFT code, r²SCAN+U search for the lowest filling of the orbitals, 3 runs (spin-polarised, light settings): from 6 s (12 atoms, 18 k-points) to 63 s (6 atoms, 45 k-points) on 4 vCPUs (AMD EPYC), summing to 87 s.", "Our DFT code, r²SCAN+U relaxation, 4 runs (6 atoms): from 9 s (216 k-points, 2 steps) to 26 s (252 k-points, spin-polarised, 8 steps) on 4 vCPUs (AMD EPYC), summing to 64 s.", "Our DFT code, r²SCAN+U relaxation, 3 runs (spin-polarised): from 7 s (6 atoms, 252 k-points, 2 steps) to 38 s (12 atoms, 256 k-points, 6 steps) on 16 vCPUs (AMD EPYC), summing to 55 s.", "Our DFT code, r²SCAN+U single point with band energies, 3 runs (12 atoms, 256 k-points, spin-polarised): from 18 s (bands at 30 k-points) to 24 s (bands at 213 k-points) on 16 vCPUs (AMD EPYC), summing to 61 s.", "Together these used 62 vCPU-minutes."]}}